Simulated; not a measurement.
{"formula": "Sc3IrCu", "space_group": "Cmcm", "property": "orbital make-up of the electronic states", "method": {"name": "r²SCAN, with Löwdin's projections of the states", "program": "our DFT code", "known_error": "In our tests on 61 crystals, our DFT code and VASP agreed within 0.05 eV on a centre and 1 point on a share nine times in ten, but another choice of orbitals often changes a share by 10 to 60% of itself, and typically moves a centre by 0.1 eV, or by 0.3 for an early metal's d and 0.7 for a metal's p."}, "notes": ["Our DFT code projects the states on free atoms' orbitals, made orthogonal by Löwdin's method, and our own script averages over energy, so counts and shares are approximate.", "A shell's centre is the mean energy of the middle 80% of its filled states, over all its element's atoms, and its marks are the means around their 10% and 90% points. Its count includes its share of the bonds, so a formally empty shell has one too.", "Energies are from the Fermi level, and states are counted down to −12 eV, or −17 for Sc 3d. A shell may have gaps between its marks, so its centre is a mean and needn't be a level. Weight in a distant band can pull a mark far out, and the centre too.", "Densities of states are of both spins, and are converged to about 5%, except beside narrow peaks and in dips. Those at the Fermi level are averaged over about 0.1 eV, so beside a steep edge they take in its tail.", "The rest of the states lies in shells that aren't named, such as most elements' outer s, or in no orbital, as between the atoms. Most metals' empty p shells aren't projected on, so their neighbours' counts and shares take in part of that weight.", "The d shell of Sc is wide enough to take in part of the neighbours' states, so its weight in the filled states and at the Fermi level can be too high.", "These states are calculated without spin–orbit coupling, which would split Ir 5d."], "structure": {"cell": {"a": 4.56, "b": 17.98, "c": 4.56}, "sites": [["Sc", "4c", 0, 0.0734, 0.25], ["Sc", "4c", 0, 0.2502, 0.25], ["Sc", "4c", 0, 0.4273, 0.25], ["Ir", "4c", 0, 0.6578, 0.25], ["Cu", "4c", 0, 0.8392, 0.25]], "relaxed_in": "r²SCAN", "starting_structure": "a calculated one from the Alexandria database"}, "values": {"filled_shells": {"Sc 3d": {"electrons_per_atom": 1.9, "centre_eV": -2.03, "lower_mark_eV": -4.2, "upper_mark_eV": -0.3}, "Ir 5d": {"electrons_per_atom": 8.1, "centre_eV": -3.11, "lower_mark_eV": -4.1, "upper_mark_eV": -2.1}, "Cu 3d": {"electrons_per_atom": 9.7, "centre_eV": -3.35, "lower_mark_eV": -3.9, "upper_mark_eV": -2.5}}, "states_at_the_fermi_level_per_eV_per_atom": 0.66, "mean_states_per_eV_per_atom_in_ranges_from_the_fermi_level": {"−1.5 to 0 eV": 0.59, "−0.3 to 0 eV": 0.7, "0 to 0.3 eV": 0.59, "0 to 1.5 eV": 0.94}, "shares_at_the_fermi_level_percent": {"Sc 3d": 65, "Ir 5d": 7, "Cu 3d": 4, "the rest": 23}, "states_at_the_fermi_level_per_eV_per_atom_of_its_element": {"Sc 3d": 0.72, "Ir 5d": 0.23, "Cu 3d": 0.14}}, "ground_state": {"method": "r²SCAN", "program": "our DFT code", "energy_above_hull_meV_per_atom": 57, "magnetic_order": "none"}, "notes_on_the_results": {"notes": ["Within 1.5 eV of the Fermi level the density of states, per eV and atom and averaged over about 0.1 eV, is highest (1.29) at +0.55 eV. Within 1.5 eV of the Fermi level it is lowest (0.42) at −0.85 eV."]}, "run_times": {"this_property": ["Our DFT code, r²SCAN single point with density of states (10 atoms, 8×8×8 k-mesh, 15×15×15 k-mesh for the density of states): 50 s on 16 vCPUs (AMD EPYC)."]}}